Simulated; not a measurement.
{"what": "Decomposition of SiHCl3 in the gas", "formula": "SiHCl3", "about": "The first step by which one uncharged molecule falls into two, in the gas, which competes with atomic layer deposition. Routes of several steps, chains of radicals, reactions between molecules and those on surfaces weren't searched, and any of them can be far faster. The molecule is a precursor, a co-reactant or a possible by-product of a cycle that deposits a conductor, and may never have been made. Formulas show which atoms are joined, and no multiple bonds.", "method": {"program": "Our DFT code, in Gaussian basis sets, with all electrons and scalar relativity (X2C), but for the values that are marked as in plane waves.", "search": "The learned potential OrbMol-v2 searched each species' shapes, conformers and spins. It also ranked the breaking of every bond outside a ring, and the usual eliminations, in which an atom or group moves through a ring of up to six to another that then leaves. It sought the saddles of up to six with low products. DFT followed the loss of each ligand from a metal, and what the potential found likeliest of the rest. Retro-ene steps, those that break two bonds of a ring, and most within one alkyl group weren't searched.", "structures": "The lowest few forms of each low spin, and the saddles, were relaxed in PBE0-D3(BJ), which also gave the harmonic vibrations. That used x2c-TZVPPall on C and H, and the energies' basis on other atoms.", "energies": "Single points on those structures, each with a search for lower electronic states, in x2c-TZVPPall (quadruple zeta from K on) with added diffuse functions, and with no counterpoise correction. Open shells are unrestricted, and so is a singlet where that lowers it. Each species has the spin that is lowest in ωB97M-V, which is the main method, and a saddle has the molecule's. ωB97M(2) is a double hybrid, which can fail badly for a partly filled d shell.", "CCSD(T)": "On restricted Hartree–Fock orbitals, in x2c-TZVPPall, plus MP2's change on going to x2c-QZVPPall with added diffuse functions. Hf to Hg instead have cc-pwCVTZ-PP and cc-pwCVQZ-PP, with core potentials. The valence is correlated, with any shells just under it. It isn't extrapolated to a complete basis.", "ωB97M-V in PySCF": "A repeat in a second code, PySCF, on the same structures, in def2-TZVPPD, which has core potentials beyond Kr and otherwise no relativity.", "plane_waves": "Four functionals that are used on metals' surfaces are shown for comparison, and enter no rate. They are PAW single points on the same structures and spins, with 10 Å or more between periodic images, and cutoffs centred on 510 or 570 eV. RPBE has no dispersion, and optB88-vdW is close kin to rev-vdW-DF2, so their agreement shows little.", "thermal_terms": "An ideal gas of rigid rotors with unscaled harmonic vibrations, in one conformer. The entropy of modes under about 100 cm⁻¹ is damped by Grimme's formula. All the methods share these terms, and the spin–orbit shift.", "charges_and_bond_orders": "Intrinsic charges come from our DFT code's own form of intrinsic atomic orbitals, and bond orders are Wiberg–Mayer indices in similar orbitals.", "rates": "A channel with a saddle has transition-state theory's rate, with no tunnelling. One without is a rough ceiling, as no path was calculated: the equilibrium constant, times the rate at which its products would rejoin at every collision of hard spheres 5 Å across. That ceiling and kT/h cap every channel. A barrier to rejoining, a change of spin or the need to line up can make the real rate lower by powers of ten. Each is then slowed to 100 Pa of N2 by Lindemann and Hinshelwood's formula, with strong collisions and harmonic states. They're forward rates alone, and an error of 10 kJ/mol changes one 8-fold at 300 °C. The shared entropies' error can be tenfold too, and isn't in the spread."}, "check_against_measurements": "A check on 9 measured activation energies (of β-hydride elimination from alkyls of B, Al and Ga, and of the decay of SiH4, Si2H6 and GeH4) missed its marks, as only 5 gave a saddle in PBE0. With ωB97M-V added for such saddles, 9 of the same cases give one, and ωB97M-V is off by a mean of 10 kJ/mol (6.3%), and most on Si2H6, whose saddle lies under its products. Its changes between like molecules are 83% off, and too few are clear for a verdict. On 36 measured main-group bond enthalpies (nearly all to H, halogens or alkyls, and none of them to Ga or In), ωB97M-V is off by a mean of 10 kJ/mol (3.1%), and passes the marks that were set beforehand. Those had too few cases like this molecule's fastest channel to check it. Against 5 measured rates of silanes' and aluminium alkyls' eliminations at high pressure, the rates were off by a mean factor of 18.1 in ωB97M-V, 19.8 in PBE0-D3(BJ) and 86.0 in r²SCAN-D4. As free-energy barriers, in ωB97M-V, 8 differences between them of over 0.2 eV (0.68 on average) were 29% off, and 100% had the right sign. So ωB97M-V missed our pass mark (tenfold, with differences under 50% off and 85% right in sign). No transition metal's rate was checked, nor the slowing at low pressure.", "searched": {"starts_of_the_molecule": 16, "channels_ranked_by_the_learned_potential": 4, "saddles_sought": 1, "saddles_that_it_found": 1}, "channels": [{"reaction": "SiHCl3 → SiCl2 + HCl", "how": "H and Cl join and leave the same Si", "products_less_the_molecule": {"enthalpy_at_298_K_kJ_per_mol": {"ωB97M-V": 221.8, "PBE0-D3(BJ)": 234.3, "r²SCAN-D4": 243.2, "ωB97M(2)": 227.3, "CCSD(T)": 228.9, "ωB97M-V in PySCF": 223.2}, "agreement": "They agree on its sign, and span 21 kJ/mol, or 10% of ωB97M-V's.", "the_same_in_plane_waves": {"rev-vdW-DF2": 207.7, "r²SCAN+rVV10": 246.2, "optB88-vdW": 210.1, "RPBE": 191.6}, "PBE0-D3(BJ)_entropy_at_298_K_and_1_bar_J_per_mol_K": 154}, "saddle": {"notes": "It's the lowest of 16 tries with the learned potential, refined in PBE0-D3(BJ). It was followed downhill to both sides in PBE0-D3(BJ).", "over_the_molecule": {"enthalpy_at_298_K_kJ_per_mol": {"ωB97M-V": 288.9, "PBE0-D3(BJ)": 272.1, "r²SCAN-D4": 266.7, "ωB97M(2)": 296.3, "CCSD(T)": 292.2, "ωB97M-V in PySCF": 290.2}, "agreement": "They agree on its sign, and span 30 kJ/mol, or 10% of ωB97M-V's.", "the_same_in_plane_waves": {"rev-vdW-DF2": 239.4, "r²SCAN+rVV10": 267.6, "optB88-vdW": 244.0, "RPBE": 237.2}, "PBE0-D3(BJ)_entropy_at_298_K_and_1_bar_J_per_mol_K": 19}, "in_PBE0-D3(BJ)": {"imaginary_wavenumber_cm⁻¹": 951, "breaking": [{"bond": "Si–H", "length_Å": 1.642, "PBE0_order": 0.56}, {"bond": "Si–Cl", "length_Å": 2.518, "PBE0_order": 0.6}], "forming": [{"bond": "Cl–H", "length_Å": 1.577, "PBE0_order": 0.37}], "atoms_Å": "Cl 0.000 0.000 0.000; Si 0.650 -0.710 -2.327; H -0.654 -0.451 -1.362; Cl 1.912 -2.268 -1.944; Cl 1.804 0.862 -2.929"}}, "forward_rate_at_300_°C": {"log10_per_s_in_100_Pa_of_N2": {"ωB97M-V": -12.5, "PBE0-D3(BJ)": -11.0, "r²SCAN-D4": -10.5, "ωB97M(2)": -13.1, "CCSD(T)": -12.8}, "in_ωB97M-V": {"at_high_pressure": {"log10_per_s": -12.3, "Arrhenius_energy_kJ_per_mol": 292, "log10_of_the_prefactor_per_s": 14.3}, "log10_of_the_share_of_10_Pa_of_this_reactant_that_this_step_alone_would_split_at_equilibrium": -4.1}}}, {"reaction": "SiHCl3 → SiCl3 + H", "how": "a covalent bond breaks", "products_less_the_molecule": {"enthalpy_at_298_K_kJ_per_mol": {"ωB97M-V": 387.9, "PBE0-D3(BJ)": 363.9, "r²SCAN-D4": 363.4, "ωB97M(2)": 388.3, "CCSD(T)": 388.1, "ωB97M-V in PySCF": 388.1}, "agreement": "They agree on its sign, and span 25 kJ/mol, or 6% of ωB97M-V's.", "the_same_in_plane_waves": {"rev-vdW-DF2": 367.6, "r²SCAN+rVV10": 363.2, "optB88-vdW": 366.9, "RPBE": 345.1}, "PBE0-D3(BJ)_entropy_at_298_K_and_1_bar_J_per_mol_K": 120}, "ceiling_on_the_forward_rate_at_300_°C": {"log10_per_s_in_100_Pa_of_N2": {"ωB97M-V": -19.6, "PBE0-D3(BJ)": -17.6, "r²SCAN-D4": -17.6, "ωB97M(2)": -19.6, "CCSD(T)": -19.6}, "in_ωB97M-V": {"at_high_pressure": {"log10_per_s": -18.4, "Arrhenius_energy_kJ_per_mol": 389, "log10_of_the_prefactor_per_s": 17.0}, "log10_of_the_share_of_10_Pa_of_this_reactant_that_this_step_alone_would_split_at_equilibrium": -12.5}}}, {"reaction": "SiHCl3 → SiHCl2 + Cl", "how": "a covalent bond breaks", "products_less_the_molecule": {"enthalpy_at_298_K_kJ_per_mol": {"ωB97M-V": 467.2, "PBE0-D3(BJ)": 449.8, "r²SCAN-D4": 448.8, "ωB97M(2)": 463.4, "CCSD(T)": 457.2, "ωB97M-V in PySCF": 467.3}, "agreement": "They agree on its sign, and span 19 kJ/mol, or 4% of ωB97M-V's.", "the_same_in_plane_waves": {"rev-vdW-DF2": 443.1, "r²SCAN+rVV10": 450.6, "optB88-vdW": 438.4, "RPBE": 416.9}, "spin–orbit_shift_within_those_kJ_per_mol (only degenerate radicals' and atoms' first-order lowering)": -3.7, "PBE0-D3(BJ)_entropy_at_298_K_and_1_bar_J_per_mol_K": 147}, "ceiling_on_the_forward_rate_at_300_°C": {"log10_per_s_in_100_Pa_of_N2": {"ωB97M-V": -26.5, "PBE0-D3(BJ)": -25.0, "r²SCAN-D4": -24.9, "ωB97M(2)": -26.2, "CCSD(T)": -25.6}, "in_ωB97M-V": {"at_high_pressure": {"log10_per_s": -25.0, "Arrhenius_energy_kJ_per_mol": 466, "log10_of_the_prefactor_per_s": 17.4}, "log10_of_the_share_of_10_Pa_of_this_reactant_that_this_step_alone_would_split_at_equilibrium": -15.4}}}], "these_channels_together": {"conditions": "10 Pa of the vapour in 100 Pa of N2. In ωB97M-V at 300 °C the fastest is SiHCl3 → SiCl2 + HCl, which has the rate of its saddle. It's for single molecules, with no oligomer counted.", "fastest_of_them_at_300_°C": "the same in every method", "log10_of_the_forward_rate_per_s": {"100 °C": {"ωB97M-V": -26.6, "PBE0-D3(BJ)": -24.3, "r²SCAN-D4": -23.5, "ωB97M(2)": -27.6, "CCSD(T)": -27.1}, "200 °C": {"ωB97M-V": -18.0, "PBE0-D3(BJ)": -16.2, "r²SCAN-D4": -15.6, "ωB97M(2)": -18.8, "CCSD(T)": -18.4}, "300 °C": {"ωB97M-V": -12.5, "PBE0-D3(BJ)": -11.0, "r²SCAN-D4": -10.5, "ωB97M(2)": -13.1, "CCSD(T)": -12.8}, "400 °C": {"ωB97M-V": -8.6, "PBE0-D3(BJ)": -7.4, "r²SCAN-D4": -7.0, "ωB97M(2)": -9.2, "CCSD(T)": -8.9}}, "spread_across_methods_in_powers_of_ten": {"100 °C": 4.1, "200 °C": 3.2, "300 °C": 2.6, "400 °C": 2.1}, "°C_at_which_the_forward_rate_reaches_0.01_per_s": {"ωB97M-V": 715, "PBE0-D3(BJ)": 660, "r²SCAN-D4": 640, "ωB97M(2)": 740, "CCSD(T)": 725}, "°C_at_which_SiHCl3 → SiCl2 + HCl_alone_would_split_1%_of_10_Pa_of_its_reactant_at_equilibrium": {"ωB97M-V": 450, "PBE0-D3(BJ)": 490, "r²SCAN-D4": 520, "ωB97M(2)": 465, "CCSD(T)": 470}}, "species": [{"species": "SiHCl3", "spin_in_ωB97M-V": "singlet", "in_PBE0-D3(BJ)": {"bond_lengths_Å": {"Si–Cl": [2.03], "Si–H": [1.47]}, "dipole_moment_D": 0.8, "highest_filled_level_eV": -9.41, "orbital_gap_eV": 8.99, "zero_point_energy_kJ_per_mol": 37.0, "entropy_at_298_K_J_per_mol_K": 315, "atoms_Å": "Cl 0.000 0.000 0.000; Si 0.128 -0.634 -1.925; H -1.222 -0.809 -2.472; Cl 1.119 -2.404 -1.990; Cl 1.131 0.745 -3.026"}}, {"species": "SiCl3", "spin_in_ωB97M-V": "doublet", "in_PBE0-D3(BJ)": {"bond_lengths_Å": {"Si–Cl": [2.04]}, "atoms_Å": "Cl 0.000 0.000 0.000; Si -0.946 -0.781 -1.634; Cl -1.088 -2.809 -1.432; Cl -2.818 0.021 -1.785"}}, {"species": "H", "spin_in_ωB97M-V": "doublet"}, {"species": "Cl", "spin_in_ωB97M-V": "doublet"}, {"species": "SiHCl2", "spin_in_ωB97M-V": "doublet", "in_PBE0-D3(BJ)": {"bond_lengths_Å": {"Si–Cl": [2.05], "Si–H": [1.49]}, "atoms_Å": "Cl 0.000 0.000 0.000; Si 2.034 0.106 -0.211; H 2.454 1.501 0.092; Cl 2.949 -1.135 1.136"}}, {"species": "HCl", "spin_in_ωB97M-V": "singlet", "in_PBE0-D3(BJ)": {"bond_lengths_Å": {"Cl–H": [1.28]}, "atoms_Å": "Cl 0.000 0.000 0.000; H -1.251 0.157 -0.211"}}, {"species": "SiCl2", "spin_in_ωB97M-V": "singlet", "in_PBE0-D3(BJ)": {"bond_lengths_Å": {"Si–Cl": [2.08]}, "atoms_Å": "Cl 0.000 0.000 0.000; Si 1.859 0.891 -0.262; Cl 1.871 1.216 -2.315"}}], "relaxed_again_in_plane_waves": {"method": "From the same search, relaxed in rev-vdW-DF2 with the spin held, and with vibrations by finite differences. Its entropy is harmonic, at 1 bar, with softer modes raised to 50 cm⁻¹.", "species": [{"species": "SiHCl3", "in_rev-vdW-DF2": {"spin": "singlet", "entropy_at_298_K_J_per_mol_K": 317, "wavenumbers_cm⁻¹_(imaginary_as_negative)": "164 164 238 470 571 571 771 771 2235"}}]}, "run_times": ["search over shapes, conformers and spins, with the learned potential OrbMol-v2, 5 runs (2 to 5 atoms): 6 to 16 s each on 4 vCPUs (AMD EPYC, Intel Xeon).", "rev-vdW-DF2 relaxations and vibrations in plane waves, in our DFT code (5 atoms): 372 s on 8 vCPUs (AMD EPYC).", "single points in four functionals in plane waves, in our DFT code, 9 runs (1 to 5 atoms): 42 to 276 s each on 8 vCPUs (AMD EPYC).", "PBE0-D3(BJ) relaxations and vibrations, in our DFT code, 7 runs (1 to 5 atoms): 3 to 81 s each on 4 vCPUs (AMD EPYC).", "single points in four functionals, with PBE0's charges and bond orders, in our DFT code, 8 runs (1 to 5 atoms): 4 to 21 s each on 4 vCPUs (AMD EPYC).", "survey of the ways to fall apart, with the learned potential OrbMol-v2 (5 atoms): 17 s on 4 vCPUs (AMD EPYC).", "CCSD(T) in a triple-zeta basis, and MP2 in a quadruple-zeta one, in our DFT code, 3 runs (4 to 5 atoms): 9 to 26 s each on 8 vCPUs (AMD EPYC).", "CCSD(T) in a triple-zeta basis, and MP2 in a quadruple-zeta one, in our DFT code, 5 runs (1 to 4 atoms): 2 to 12 s each on 4 vCPUs (AMD EPYC).", "search for a saddle point, with the learned potential OrbMol-v2 (5 atoms): 38 s on 4 vCPUs (AMD EPYC).", "PBE0-D3(BJ) saddle search and vibrations, in our DFT code (5 atoms): 85 s on 4 vCPUs (AMD EPYC)."]}